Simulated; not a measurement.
{"formula": "Ba6Rh2IBr3", "space_group": "C2/m", "property": "electric field gradients and quadrupole couplings", "method": {"name": "r²SCAN+rVV10", "program": "dft", "known_error": "In our tests on 74 crystals, 83 quadrupole couplings of various elements lay typically 10% from the measured ones, and within 25% four times in five, though small ones can be far off."}, "notes": ["The gradients are for atoms at rest. Vzz is the tensor's principal value of largest size. A coupling is the size of eQVzz/h, for the isotope's tabulated quadrupole moment Q (Stone, IAEA, INDC(NDS)-0833, 2021). A site's number counts its element's sites in the structure's order.", "Spin–orbit coupling is left out, which can move the gradients at and beside I. In our tests it moved some heavy elements' by next to nothing, and Bi's in Bi₂Se₃ by over half.", "At Ba1, Ba2, Ba3, Rh and I, a coarser mesh of k-points may change the gradient by up to a quarter, or by 0.04 × 10²¹ V/m² where it is small."], "caution": "Some of these results are doubtful; see the notes after them.", "values": {"sites": {"Ba1": {"Vzz_1e21_V_per_m2": -2.16, "asymmetry": 0.94, "isotope": "137Ba", "quadrupole_coupling_size_MHz": 12.3, "highest_NQR_line_MHz": 7.02}, "Ba2": {"Vzz_1e21_V_per_m2": 2.45, "asymmetry": 0.69, "isotope": "137Ba", "quadrupole_coupling_size_MHz": 14.0, "highest_NQR_line_MHz": 7.51}, "Ba3": {"Vzz_1e21_V_per_m2": -3.39, "asymmetry": 0.7, "isotope": "137Ba", "quadrupole_coupling_size_MHz": 19.3, "highest_NQR_line_MHz": 10.4}, "Rh": {"Vzz_1e21_V_per_m2": 7.43, "asymmetry": 0.5}, "I": {"Vzz_1e21_V_per_m2": 4.96, "asymmetry": 0.26, "isotope": "127I", "quadrupole_coupling_size_MHz": 82.6, "highest_NQR_line_MHz": 24.4}, "Br1": {"Vzz_1e21_V_per_m2": -2.79, "asymmetry": 0.25, "Vzz_axis": "towards a neighbouring Ba", "isotope": "79Br", "quadrupole_coupling_size_MHz": 20.8, "highest_NQR_line_MHz": 10.5}, "Br2": {"Vzz_1e21_V_per_m2": 1.54, "asymmetry": 0.01, "Vzz_axis": "at 33° to its shortest bond (to Ba)", "isotope": "79Br", "quadrupole_coupling_size_MHz": 11.5, "highest_NQR_line_MHz": 5.75}}}, "structure": {"cell": {"a": 20.364, "b": 4.503, "c": 9.916, "beta": 103.59}, "sites": [["Ba", "4i", 0.1758, 0, 0.5652], ["Ba", "4i", 0.1783, 0, 0.1273], ["Ba", "4i", 0.474, 0, 0.726], ["Rh", "4i", 0.3381, 0, 0.6684], ["I", "2a", 0, 0, 0], ["Br", "2c", 0, 0, 0.5], ["Br", "4i", 0.3474, 0, 0.1637]], "relaxed_in": "r²SCAN+rVV10", "starting_structure": "a calculated one from the Alexandria database"}, "ground_state": {"method": "r²SCAN+rVV10", "program": "dft", "energy_above_hull_meV_per_atom": 5, "magnetic_order": "none"}, "notes_on_the_results": {"notes": ["By Löwdin's projections, Br1's p orbital along the axis of Vzz holds 1.81 electrons, and the two across it 1.78 each on average; Br2's p orbital along the axis of Vzz holds 1.80 electrons, and the two across it 1.82 each on average. These counts move charge from anions to cations, so they compare only between sites with like neighbours, and to about 0.03 electron. In our tests an imbalance of under 0.2 electron followed the gradient poorly.", "Where the asymmetry is near 1, Vzz's sign and axis say little."]}, "run_times": {"this_property": ["r²SCAN+rVV10 single point with electric field gradients, 2 runs (12 atoms): 25 s (540 k-points) and 31 s (225 k-points) on 16 vCPUs.", "r²SCAN+rVV10 single point (12 atoms, 192 k-points): 30 s on 16 vCPUs (Intel Xeon).", "Together these used 23 vCPU-minutes."]}}